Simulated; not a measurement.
{"formula": "PtAs2", "space_group": "Pa-3", "property": "the elastic constants, and the bulk, shear and Young's moduli, in a hybrid", "method": {"name": "small strains in a hybrid, starting from the crystal as relaxed in PBE0", "program": "dft", "run_in": "PBE0", "as_run": ["The DFT code strained the relaxed crystal in PBE0. Its stresses are corrected for a coarse k-mesh by runs of r²SCAN."], "in_general": "The crystal is strained slightly along each independent direction, in the hybrid that relaxed it and its own magnetic order. Each cell's atoms are relaxed on a coarse k-mesh, and r²SCAN's change of stress on a fine one corrects for that, except in a magnetic or correlated insulator, or where a strain nearly closes r²SCAN's gap. The moduli are Hill's means at 0 K. The DFT code relaxes the crystal and each strained cell's atoms, and gives the stresses. Our own scripts combine them and fit the constants."}, "notes": ["The DFT code strained the relaxed crystal in PBE0. Its stresses are corrected for a coarse k-mesh by runs of r²SCAN."], "values": {"bulk_modulus_in_GPa": 162, "shear_modulus_in_GPa": 106, "Young's_modulus_in_GPa": 262}, "structure": {"cell": {"a": 5.978}, "sites": [["Pt", "4a", 0, 0, 0], ["As", "8c", 0.3838, 0.3838, 0.3838]], "relaxed_in": "PBE0", "starting_structure": "a measured one from the Crystallography Open Database"}, "notes_on_the_results": {"notes": ["Elastic constants in GPa (atoms relaxed under strains of about 1%): C₁₁ = 355, C₁₂ = 66.0, C₄₄ = 86.4.", "A polycrystal, by Hill's mean: bulk modulus 162 GPa, shear modulus 106 GPa, Young's modulus 262 GPa, Poisson's ratio 0.23.", "Held at the hybrid's lattice and not its own, and with its atoms relaxed, r²SCAN gives a bulk modulus of 165 GPa and a shear modulus of 103 GPa."]}, "run_times": {"this_calculation": ["r²SCAN relaxation in a fixed cell for the elastic constants, 3 runs (12 atoms, 10×10×10 k-mesh): from 13 s (2 steps) to 1.8 min (4 steps) on 16 vCPUs (AMD EPYC), summing to 3.6 min.", "PBE0 relaxation in a fixed cell for the elastic constants, 2 runs (12 atoms, 32 k-points): 65 s (2 steps) and 99 s (3 steps) on 16 vCPUs (AMD EPYC).", "r²SCAN single point for the elastic constants, 2 runs (12 atoms, 32 k-points): 6 s each on 4 vCPUs (AMD EPYC).", "r²SCAN single point for the elastic constants, 2 runs (12 atoms, 10×10×10 k-mesh): 27 to 36 s each on 16 vCPUs (AMD EPYC).", "Together these used 2.0 vCPU-hours."]}}